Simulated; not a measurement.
{"formula": "I", "space_group": "Cmce", "property": "sound speeds, the Debye temperature, and rough estimates of the thermal conductivity", "method": {"name": "Christoffel's equation for sound, starting from the crystal as relaxed in SCAN", "program": "VASP 6.6.1", "run_in": "SCAN", "by_quantity": ["Debye temperature, longitudinal speed of sound, transverse speed of sound: SCAN, from the elastic constants"], "in_general": "The elastic constants, from strained cells in the ground state's own method, give the speeds and the Debye temperature. Cahill's model gives the conductivity of a glass, and Slack's formula a rough one for the crystal, with no scattering calculated and the anharmonicity guessed from Poisson's ratio. In our test on 51 measured crystals, with r²SCAN's elastic constants, Slack's was typically off by a factor of 2.6, either way. The ground state's own program gives the stresses. Our own scripts fit the elastic constants to them, and apply the published formulas."}, "caution": "Some of these results are doubtful; see the notes after them.", "structure": {"cell": {"a": 7.67, "b": 4.572, "c": 9.811}, "sites": [["I", "8f", 0, 0.1574, 0.1208]], "relaxed_in": "SCAN", "starting_structure": "a measured one from the Crystallography Open Database"}, "values": {"longitudinal_sound_speed_of_a_polycrystal_in_km/s": 2.01, "shear_sound_speed_of_a_polycrystal_in_km/s": 1.19, "Debye_mean_of_the_sound_speeds_in_km/s": 1.15, "highest_sound_speed_in_any_direction_in_km/s": 3.14, "lowest_sound_speed_in_any_direction_in_km/s": 0.69, "acoustic_impedance_of_a_polycrystal_in_MRayl": 9.8, "Debye_temperature_from_the_elastic_constants_in_K": 98, "least_lattice_thermal_conductivity_at_300_K_by_Cahill's_model_in_W/(m_K)": 0.2, "lattice_thermal_conductivity_at_300_K_by_Slack's_formula_in_W/(m_K)": 0.9}, "notes_on_the_results": {"notes": ["Sound, from the elastic constants by VASP's SCAN: in a polycrystal 2.01 km/s lengthwise and 1.19 in shear, from a bulk modulus of 10.5 GPa, a shear modulus of 6.9 GPa and a density of 4.90 g/cm³. Its acoustic impedance is 9.8 MRayl.", "The three waves' speeds in km/s are 1.57, 0.96 and 0.69 along a; 2.22, 1.96 and 0.96 along b; 2.76, 2.22 and 0.69 along c. Over all directions they range from 0.69 to 3.14.", "Debye temperature: 98 K, from a mean speed of 1.15 km/s, which is over the single crystal's directions and weights the slowest waves most.", "Cahill's model gives 0.20 W/(m K) at 300 K for the conductivity that its lattice would have as a glass, which is roughly the least that it could have.", "Slack's formula gives 0.91 W/(m K) at 300 K, for 4 atoms in the primitive cell and a Grüneisen parameter of 1.41, which is only guessed from Poisson's ratio, 0.23. No scattering of phonons was calculated.", "Its strongest bonds join up in one direction at most, so the forces between its chains, molecules, ions or lone atoms set most of its speeds. Vibrations, which are left out, would soften those forces. Cahill's model counts every atom, and so can be too high for a crystal of stiff molecules. SCAN has no long-range dispersion forces, so any speed that rests on contacts between neutral layers, chains or molecules is unsure."], "on_the_method": {"caveats": ["Its strongest bonds join up in one direction at most, so the forces between its chains, molecules, ions or lone atoms set most of its speeds. Vibrations, which are left out, would soften those forces. Cahill's model counts every atom, and so can be too high for a crystal of stiff molecules. SCAN has no long-range dispersion forces, so any speed that rests on contacts between neutral layers, chains or molecules is unsure."]}}, "run_times": {"this_calculation": ["The learned potential PET-OMat, finite-difference Hessian to precondition DFT's relaxation, 7 runs (4 atoms): 10 to 14 s each on 4 vCPUs (Intel Xeon), summing to 85 s.", "VASP, SCAN relaxation in a fixed cell for the elastic constants, 6 runs (4 atoms, 147 k-points): from 63 s to 2.3 min (both of those: 3 steps) on 16 vCPUs, summing to 10 min.", "VASP, SCAN relaxation in a fixed cell for the elastic constants (4 atoms, 147 k-points, 2 steps): 52 s on 4 vCPUs (Intel Xeon).", "Together these used 2.9 vCPU-hours."]}}